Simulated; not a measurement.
{"formula": "FeNi5", "space_group": "C2/m", "property": "relaxed structure and formation energy", "method": {"name": "r²SCAN", "program": "dft", "known_error": "On magnetic metals in our tests, it missed measured formation enthalpies by 0.08 eV per atom and volumes by 2% on average. Its competing phases and elements may have used one too. Put on one zero, their energies agreed within 0.13 meV per atom in nine of ten, but about one magnetic run in fifty ended in another state."}, "notes": ["A learned potential took the relaxation's first steps, and DFT finished it. No distortion of lower symmetry was looked for, except any that an order of spins or orbitals brings, so the crystal may be unstable against one.", "The hull is built from a list of measured and predicted phases of these elements, in the same method. Most of those were relaxed by a learned potential and then loosely by DFT, which in a few left the potential's cell as it was.", "In our tests the cohesive energies of 22 transition metals missed by 0.4 eV per atom on average, and a compound carries its elements' errors in proportion.", "The states at the Fermi level are averaged over about 0.1 eV.", "A label such as Ni1 counts that element's sites, in the structure's order.", "The formation energy is relative to ferromagnetic bcc Fe and ferromagnetic fcc Ni.", "r²SCAN puts the magnetic metals Cr, Fe and Co too low in energy beside many of their compounds, so one that has been made can seem unstable, most of all where that element is among its competing phases. In our tests, the formation energies of CoSb, Co₂P, Zr₂Co, HfCo₂, FeGe, FeSi and Cr₃Si lay about 0.1 to 0.2 eV per atom above measured ones, but those of Pt's alloys with Cr or Fe (CrPt₃, FePt, FePt₃ and Fe₃Pt) lay about as far below.", "r²SCAN can give a metal moments that are too large, or that the real one lacks, and can choose the wrong order."], "values": {"formation_energy_eV_per_atom": -0.058, "energy_above_hull_meV_per_atom": 30, "cohesive_energy_eV_per_atom": 4.71, "band_gap_eV": 0.0, "states_at_fermi_level_per_eV_per_atom": 0.8, "unenhanced_sommerfeld_coefficient_mJ_per_K2_per_mol_of_atoms": 1.87, "density_g_per_cm3": 9.01, "volume_Å3_per_atom": 10.73, "magnetic_order": "ferromagnetic", "kind_of_order_is_decided_in_this_method": true, "net_moment_μB_per_formula_unit": 6.47, "dimensions_of_bonding": 3, "is_polar": false, "nearest_neighbours_Å": {"Ni–Ni": 2.46, "Fe–Ni": 2.47}, "neighbours": {"Fe": "12 Ni (4 at 2.47, 6 at 2.48 and 2 at 2.49 Å) [cuboctahedron]", "Ni1": "10 Ni (6 at 2.47 and 4 at 2.48 Å) and 2 Fe at 2.48 Å [cuboctahedron]", "Ni2": "9 Ni (5 at 2.47 and 4 at 2.48 Å) and 3 Fe (2 at 2.47 and 1 at 2.49 Å) [cuboctahedron]", "Ni3": "10 Ni at 2.46 to 2.51 Å and 2 Fe at 2.48 Å [cuboctahedron]"}, "lowest_mixture_of_other_formulas": [{"formula": "FeNi8", "space_group": "I4/mmm", "share_of_atoms": 0.6, "formation_energy_eV_per_atom": -0.06, "structure_is_from": "Alexandria"}, {"formula": "FeNi3", "space_group": "Pm-3m", "share_of_atoms": 0.4, "formation_energy_eV_per_atom": -0.13, "structure_is_from": "the Materials Project"}], "energy_above_that_mixture_meV_per_atom": 30}, "structure": {"cell": {"a": 4.278, "b": 7.452, "c": 4.275, "beta": 109.16}, "sites": [["Fe", "2a", 0, 0, 0], ["Ni", "2d", 0, 0.5, 0.5], ["Ni", "4g", 0, 0.3342, 0], ["Ni", "4h", 0, 0.1685, 0.5]], "relaxed_in": "r²SCAN", "before_relaxation": {"source": "a calculated one from the Alexandria database", "space_group": "C2/m", "cell": {"a": 4.321, "b": 7.502, "c": 4.316, "beta": 109.17}, "sites": [["Fe", "2a", 0, 0, 0], ["Ni", "2d", 0, 0.5, 0.5], ["Ni", "4g", 0, 0.3341, 0], ["Ni", "4h", 0, 0.1674, 0.5]]}}, "notes_on_the_results": {"notes": ["Another structure of this formula, one from Alexandria in space group Cmmm, lies 28 meV per atom below the crystal. That structure has a formation energy of −0.085 eV per atom and 10.7 Å³ per atom, and is listed with 6 atoms in its primitive cell. On its own mesh of k-points, that structure's gap is zero in r²SCAN."]}, "run_times": {"relaxation_and_ground_state": ["The learned potential PET-OMat, first guess at the structure, which DFT may not use (6 atoms): 9 s on 4 vCPUs (AMD EPYC).", "r²SCAN single point, 6 runs (6 atoms): from 10 s (135 k-points, spin-polarised) to 26 s (768 k-points, spin-polarised, light settings) on 4 vCPUs (AMD EPYC), summing to 1.9 min.", "r²SCAN single point, 7 runs (spin-polarised): from 9 s (12 atoms, 384 k-points, light settings) to 27 s (24 atoms, 192 k-points, light settings) on 16 vCPUs (AMD EPYC), summing to 2.3 min.", "r²SCAN relaxation, 4 runs (spin-polarised): from 14 s (6 atoms, 576 k-points, 6 steps) to 35 s (12 atoms, 315 k-points, 6 steps) on 16 vCPUs (AMD EPYC), summing to 98 s.", "r²SCAN single point, with its SCF unconverged (6 atoms, 9×9×9 k-mesh, spin-polarised, light settings): 4.2 min on 4 vCPUs (AMD EPYC).", "r²SCAN single point, 3 runs (spin-polarised, light settings): from 79 s (6 atoms, 9×9×9 k-mesh) to 2.0 min (12 atoms, 384 k-points) on 16 vCPUs (AMD EPYC), summing to 4.7 min.", "r²SCAN single point with band energies, 2 runs (6 atoms, 1,584 k-points, bands at 470 k-points, spin-polarised): 26 to 31 s each on 16 vCPUs (AMD EPYC).", "Together these used 3.0 vCPU-hours."]}}